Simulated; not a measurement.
{"formula": "Cu2InGaTe2Se2", "space_group": "C2", "property": "dielectric response", "method": {"name": "r²SCAN perturbation theory for the field, and r²SCAN+rVV10 finite displacements for the vibrations, at 0 K", "program": "dft"}, "notes": ["In our tests on crystals that have gaps under 1.5 eV and no Pb or Bi, the electronic permittivity was up to 40% off.", "Our six compounds of Cu had electronic permittivities 15 to 38% too high.", "The indices and the reflectance, at normal incidence, hold well below the gap and above the vibrations, and the polarisability is by Clausius and Mossotti's relation. A single permittivity is a mean over directions, and the single index and the reflectance follow from the mean electronic permittivity. The principal indices are listed lowest first, and the birefringence is their spread.", "Tensors have x along a and y in the plane of a and b, and a Born tensor is that of the atom at its site's listed position, with a row for each direction of the field. An element's sites are numbered in the structure's order.", "The listed frequencies are harmonic, at Γ and transverse, with each degenerate set given once. Stability away from Γ wasn't calculated.", "The static permittivity is for a cell that keeps its shape, so it leaves out any part from a piezoelectric strain.", "The values leave out spin–orbit coupling.", "The remaining notes are on the crystal's structure and ground state.", "r²SCAN+rVV10 puts Cu's and Ag's filled d levels too high, so such a compound's gap is typically 0.6 to 1.1 eV too narrow, and can close.", "With spin–orbit coupling a gap in r²SCAN+rVV10 is usually too narrow, so it needn't be nearer the real one than the gap without."], "caution": "Some of these results are doubtful; see the notes after them.", "values": {"static_permittivity": 13.7, "electronic_permittivity": 11.3, "ionic_permittivity": 2.44, "refractive_index": 3.36, "principal_refractive_indices": [3.324, 3.349, 3.407], "birefringence": 0.083, "reflectance_below_the_gap": 0.293, "electronic_polarisability_Å3_per_formula_unit": 37.8, "static_permittivity_tensor": [[14.0, 0, 0.3], [0, 13.8, 0], [0.3, 0, 13.3]], "electronic_permittivity_tensor": [[11.5, 0, 0.1], [0, 11.0, 0], [0.1, 0, 11.3]], "born_charges_e": [{"site": "Cu1", "mean": 0.89, "tensor": [[0.75, 0, 0.21], [0, 1.03, 0], [-0.17, 0, 0.9]]}, {"site": "Cu2", "mean": 0.91, "tensor": [[1.09, 0, -0.1], [0, 0.84, 0], [0.12, 0, 0.79]]}, {"site": "In", "mean": 2.85, "tensor": [[2.73, 0, 0.32], [0, 3.04, 0], [-0.2, 0, 2.78]]}, {"site": "Ga", "mean": 2.62, "tensor": [[2.68, 0, -0.29], [0, 2.64, 0], [0.42, 0, 2.54]]}, {"site": "Te", "mean": -1.57, "tensor": [[-1.38, 0.54, 0.19], [0.33, -1.86, -0.4], [0.18, -0.56, -1.48]]}, {"site": "Se", "mean": -2.06, "tensor": [[-2.24, -0.5, -0.26], [-0.58, -1.91, -0.41], [-0.26, -0.4, -2.03]]}], "infrared_active_frequencies_cm-1": [54, 55, 69, 72, 77, 80, 140, 144, 151, 155, 159, 164, 170, 181, 181, 185, 199, 204, 214, 215, 216], "permittivity_that_each_adds": [0.02, 0.0, 0.14, 0.01, 0.03, 0.0, 0.06, 0.01, 0.0, 0.0, 0.06, 0.1, 0.11, 0.24, 0.34, 0.06, 0.31, 0.18, 0.29, 0.21, 0.28], "other_optical_frequencies_cm-1": [], "highest_polar_longitudinal_frequency_cm-1": 227}, "structure": {"cell": {"a": 8.336, "b": 11.744, "c": 5.893, "beta": 134.89}, "sites": [["Cu", "2a", 0, 0, 0], ["Cu", "2b", 0, 0.2748, 0.5], ["In", "2a", 0, 0.5055, 0], ["Ga", "2b", 0, 0.769, 0.5], ["Te", "4c", 0.2236, 0.1433, 0.9858], ["Se", "4c", 0.2354, 0.8826, 0.4725]], "relaxed_in": "r²SCAN+rVV10", "starting_structure": "a calculated one from the Materials Project"}, "ground_state": {"method": "r²SCAN+rVV10", "program": "dft", "energy_above_hull_meV_per_atom": 34, "magnetic_order": "none"}, "notes_on_the_results": {"notes": ["The least direct gap is only 0.35 eV in r²SCAN, whose gaps are usually too narrow, so the electronic permittivity and the figures that follow from it may be too large. In our tests r²SCAN's ε∞ was 7% above measurement in GaAs, but 29% in Cu₂O, whose band edge has d states.", "Of the 2.44 that the ions add to the mean permittivity, 0.34 comes from the vibration at 181 cm⁻¹ (kinetic energy 33% In, 31% Te, 20% Se and 14% Cu), 0.31 from that at 199 cm⁻¹ (63% Se and 34% In) and 0.29 from that at 214 cm⁻¹ (65% Ga, 20% Te and 13% Se). The lowest vibration that adds 0.1 or more is at 69 cm⁻¹ (29% Cu, 28% Te and 28% In), and adds 0.14. The polar vibrations' mean frequency, weighted by what each adds and taken over inverse squares, is 157 cm⁻¹. That leaves out those under 69 cm⁻¹, which together add only 0.02.", "The lowest optical vibration's kinetic energy is 39% Cu, 24% Se, 17% Te and 13% In, and the highest one's 56% Ga and 34% Se."], "on_the_method": {"known_error": "In our tests against measurements, in r²SCAN, electronic permittivities over 5, in transition metals' compounds, were typically 16% too high (12 crystals), and static ones under 20 in those compounds were 13% off (10, mostly measured at room temperature)."}}, "run_times": {"this_property": ["r²SCAN+rVV10 finite-difference Γ-point phonons with their ground state (8 atoms, 200 k-points): 3.0 min on 16 vCPUs (AMD EPYC).", "r²SCAN DFPT permittivity and Born charges with their ground state (8 atoms, 200 k-points, further k-points of its own for the field's response): 14 s on one H100 GPU.", "Together these used 49 vCPU-minutes and 14 s of an H100."]}}